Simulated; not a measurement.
{"formula": "C16H12O5Zn", "space_group": "P2/c", "property": "band gap", "method": {"name": "HSE06, without phonons or spin–orbit coupling, but for the values that name the coupling", "program": "dft", "known_error": "In our tests on 150 semiconductors to which it gave 1 to 4 eV, HSE06 missed the measured gap by 0.3 eV on average, and was up to about 1 eV too narrow in ionic ones."}, "notes": ["Coordinates of k are in the reciprocal axes of the conventional cell."], "structure": {"cell": {"a": 14.733, "b": 6.33, "c": 7.013, "beta": 92.39}, "sites": [["Zn", "2e", 0, 0.1902, 0.25], ["H", "4g", 0.0268, 0.4035, 0.6565], ["H", "4g", 0.1728, 0.4626, 0.4507], ["H", "4g", 0.2834, 0.1146, 0.179], ["H", "4g", 0.3264, 0.3963, 0.9164], ["H", "4g", 0.4389, 0.0238, 0.6421], ["H", "4g", 0.4604, 0.2835, 0.9467], ["C", "4g", 0.1253, 0.083, 0.5916], ["C", "4g", 0.2184, 0.1659, 0.569], ["C", "4g", 0.2315, 0.3682, 0.4943], ["C", "4g", 0.2938, 0.0421, 0.6217], ["C", "4g", 0.3181, 0.4467, 0.4751], ["C", "4g", 0.3804, 0.1204, 0.6005], ["C", "4g", 0.3948, 0.3248, 0.5295], ["C", "4g", 0.4874, 0.4006, 0.5202], ["O", "2e", 0, 0.5012, 0.25], ["O", "4g", 0.0572, 0.1936, 0.538], ["O", "4g", 0.1181, 0.0972, 0.1678]], "relaxed_in": "r²SCAN+rVV10", "starting_structure": "a measured one from the Crystallography Open Database"}, "values": {"band_gap_eV": 2.66, "gap_type": "indirect", "valence_top_at": "zone-boundary point k = (0.5, 0, 0)", "conduction_bottom_at": "zone-boundary point k = (0.5, 0.5, 0)", "least_direct_gap_eV": 2.75, "least_direct_gap_at": "zone-boundary point k = (0.5, 0.5, 0)", "band_gap_with_spin_orbit_eV": 2.66}, "ground_state": {"method": "r²SCAN+rVV10", "program": "dft", "energy_above_hull_meV_per_atom": 159, "band_gap_eV": 2.06, "magnetic_order": "none"}, "notes_on_the_results": {"notes": ["Spin–orbit coupling doesn't change the gap in r²SCAN on this structure, and so is taken not to change HSE06's."]}, "run_times": {"this_property": ["HSE06 single point with band energies (68 atoms, 18 k-points, bands at 6 k-points): 42 s on 32 vCPUs (AMD EPYC).", "r²SCAN single point, 2 runs (68 atoms): 8 s (18 k-points) and 15 s (60 k-points) on 16 vCPUs (AMD EPYC).", "r²SCAN single point with band energies, 2 runs (68 atoms, 18 k-points): 16 s (bands at 29 k-points) and 24 s (bands at 58 k-points) on 16 vCPUs (AMD EPYC).", "r²SCAN+SOC single point with band energies (68 atoms, 18 k-points, with a search for the band edges over many further k-points): 32 s on 16 vCPUs (AMD EPYC).", "Together these used 48 vCPU-minutes.", "Of these, the runs added for a study of the band edges with spin–orbit coupling (methods run: r²SCAN, r²SCAN+SOC) used 25 vCPU-minutes.", "A calculation may also rest on runs that weren't added for it."]}}